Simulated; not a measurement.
{"series": "insertion in a surface bond, as the crystal changes (reaction: GaCH₃(g) + H* → GaH(CH₃)*; face: (001)-2×2; cover of the other sites: H; at a surface P atom)", "what_changes": "the crystal", "about": "These values are gathered from the members' own records, and the series may have further members that aren't given here. A pair of members is compared in the methods that have both. The methods disagree on it if two put it in opposite orders, each by more than any stated margin, and it's otherwise too close to tell if one is within that margin. Signs are counted likewise. A percentage is null where the mean size is within the margin. Agreement between methods doesn't show that they're right.", "quantities": [{"quantity": "the barrier from the lowest earlier minimum on the surface to the saddle, in eV", "methods_and_checks": ["Plane-wave PAW DFT on slabs in the DFT code, with no zero-point terms. A learned potential proposed the structures, r²SCAN+rVV10 converged them, and any other method is a single point on those. This sort of step hasn't been checked against measurements. Where 17 of our saddles' energies from the gas were set against experiments, mostly for small molecules on silicon and metals, r²SCAN+rVV10 was off by 0.38 eV on average (70% of their mean size), and too low in 16. On the same structures the error was 0.30 eV (55%) in rev-vdW-DF2, 0.28 eV (51%) in RPBE. RPBE has no dispersion term, so can put a state that dispersion binds, as it does a large adsorbed molecule, far too high. The methods' agreement is therefore also counted without it."], "members": [{"member": "GaP", "note": "Its own record lists a doubt.", "r²SCAN+rVV10": 0.53, "HSE06-D3(BJ)": 0.65, "rev-vdW-DF2": 0.54, "RPBE": 0.46, "ωB97M-V": 0.82}, {"member": "InP", "note": "Its own record lists a doubt.", "r²SCAN+rVV10": 0.34, "HSE06-D3(BJ)": 0.52, "rev-vdW-DF2": 0.37, "RPBE": 0.36}, {"member": "In₀.₅Ga₀.₅P", "note": "Its own record lists a doubt.", "r²SCAN+rVV10": 0.52, "HSE06-D3(BJ)": 0.63, "rev-vdW-DF2": 0.53, "RPBE": 0.53, "ωB97M-V": 0.87}], "agreement": {"margin": 0.03, "all methods but RPBE": {"on_each_member's_sign": {"agree": 3, "disagree": 0}, "on_each_pair's_order": {"agree": 2, "disagree": 0, "too_close_to_tell": 1}}, "all methods": {"on_each_member's_sign": {"agree": 3, "disagree": 0}, "on_each_pair's_order": {"agree": 2, "disagree": 0, "too_close_to_tell": 1}}, "HSE06-D3(BJ) against r²SCAN+rVV10": {"on_each_member's_sign": {"agree": 3, "disagree": 0}, "on_each_pair's_order": {"agree": 2, "disagree": 0, "too_close_to_tell": 1}, "mean_difference": 0.137, "mean_absolute_difference_as_percent_of_the_mean_size": 29.5, "mean_absolute_difference_in_changes_between_members_as_percent_of_their_mean_size": 36.8}, "rev-vdW-DF2 against r²SCAN+rVV10": {"on_each_member's_sign": {"agree": 3, "disagree": 0}, "on_each_pair's_order": {"agree": 2, "disagree": 0, "too_close_to_tell": 1}, "mean_difference": 0.0167, "mean_absolute_difference_as_percent_of_the_mean_size": 3.6, "mean_absolute_difference_in_changes_between_members_as_percent_of_their_mean_size": 10.5}, "ωB97M-V against r²SCAN+rVV10": {"on_each_member's_sign": {"agree": 2, "disagree": 0}, "on_each_pair's_order": {"agree": 0, "disagree": 0, "too_close_to_tell": 1}, "mean_difference": 0.32, "mean_absolute_difference_as_percent_of_the_mean_size": 61.0, "mean_absolute_difference_in_changes_between_members_as_percent_of_their_mean_size": null}, "RPBE against r²SCAN+rVV10": {"on_each_member's_sign": {"agree": 3, "disagree": 0}, "on_each_pair's_order": {"agree": 2, "disagree": 0, "too_close_to_tell": 1}, "mean_difference": -0.0133, "mean_absolute_difference_as_percent_of_the_mean_size": 7.2, "mean_absolute_difference_in_changes_between_members_as_percent_of_their_mean_size": 47.4}}}, {"quantity": "the largest rise on the whole way from the reactants to the products, any desorption included, in eV", "methods_and_checks": ["Plane-wave PAW DFT on slabs in the DFT code, with no zero-point terms. A learned potential proposed the structures, r²SCAN+rVV10 converged them, and any other method is a single point on those. This sort of step hasn't been checked against measurements. Where 17 of our saddles' energies from the gas were set against experiments, mostly for small molecules on silicon and metals, r²SCAN+rVV10 was off by 0.38 eV on average (70% of their mean size), and too low in 16. On the same structures the error was 0.30 eV (55%) in rev-vdW-DF2, 0.28 eV (51%) in RPBE. RPBE has no dispersion term, so can put a state that dispersion binds, as it does a large adsorbed molecule, far too high. The methods' agreement is therefore also counted without it."], "members": [{"member": "GaP", "note": "Its own record lists a doubt.", "r²SCAN+rVV10": 0.53, "HSE06-D3(BJ)": 0.65, "rev-vdW-DF2": 0.54, "RPBE": 0.46, "ωB97M-V": 0.82}, {"member": "InP", "note": "Its own record lists a doubt.", "r²SCAN+rVV10": 0.34, "HSE06-D3(BJ)": 0.52, "rev-vdW-DF2": 0.37, "RPBE": 0.36}, {"member": "In₀.₅Ga₀.₅P", "note": "Its own record lists a doubt.", "r²SCAN+rVV10": 0.52, "HSE06-D3(BJ)": 0.63, "rev-vdW-DF2": 0.53, "RPBE": 0.53, "ωB97M-V": 0.87}], "agreement": {"margin": 0.03, "all methods but RPBE": {"on_each_member's_sign": {"agree": 3, "disagree": 0}, "on_each_pair's_order": {"agree": 2, "disagree": 0, "too_close_to_tell": 1}}, "all methods": {"on_each_member's_sign": {"agree": 3, "disagree": 0}, "on_each_pair's_order": {"agree": 2, "disagree": 0, "too_close_to_tell": 1}}, "HSE06-D3(BJ) against r²SCAN+rVV10": {"on_each_member's_sign": {"agree": 3, "disagree": 0}, "on_each_pair's_order": {"agree": 2, "disagree": 0, "too_close_to_tell": 1}, "mean_difference": 0.137, "mean_absolute_difference_as_percent_of_the_mean_size": 29.5, "mean_absolute_difference_in_changes_between_members_as_percent_of_their_mean_size": 36.8}, "rev-vdW-DF2 against r²SCAN+rVV10": {"on_each_member's_sign": {"agree": 3, "disagree": 0}, "on_each_pair's_order": {"agree": 2, "disagree": 0, "too_close_to_tell": 1}, "mean_difference": 0.0167, "mean_absolute_difference_as_percent_of_the_mean_size": 3.6, "mean_absolute_difference_in_changes_between_members_as_percent_of_their_mean_size": 10.5}, "ωB97M-V against r²SCAN+rVV10": {"on_each_member's_sign": {"agree": 2, "disagree": 0}, "on_each_pair's_order": {"agree": 0, "disagree": 0, "too_close_to_tell": 1}, "mean_difference": 0.32, "mean_absolute_difference_as_percent_of_the_mean_size": 61.0, "mean_absolute_difference_in_changes_between_members_as_percent_of_their_mean_size": null}, "RPBE against r²SCAN+rVV10": {"on_each_member's_sign": {"agree": 3, "disagree": 0}, "on_each_pair's_order": {"agree": 2, "disagree": 0, "too_close_to_tell": 1}, "mean_difference": -0.0133, "mean_absolute_difference_as_percent_of_the_mean_size": 7.2, "mean_absolute_difference_in_changes_between_members_as_percent_of_their_mean_size": 47.4}}}, {"quantity": "the saddle's energy from the gas, in eV", "methods_and_checks": ["Plane-wave PAW DFT on slabs in the DFT code, with no zero-point terms. A learned potential proposed the structures, r²SCAN+rVV10 converged them, and any other method is a single point on those. This sort of step hasn't been checked against measurements. Where 17 of our saddles' energies from the gas were set against experiments, mostly for small molecules on silicon and metals, r²SCAN+rVV10 was off by 0.38 eV on average (70% of their mean size), and too low in 16. On the same structures the error was 0.30 eV (55%) in rev-vdW-DF2, 0.28 eV (51%) in RPBE. RPBE has no dispersion term, so can put a state that dispersion binds, as it does a large adsorbed molecule, far too high. The methods' agreement is therefore also counted without it."], "members": [{"member": "GaP", "note": "Its own record lists a doubt.", "r²SCAN+rVV10": -0.36, "HSE06-D3(BJ)": -0.28, "rev-vdW-DF2": -0.2, "RPBE": 0.37, "ωB97M-V": 0.33}, {"member": "InP", "note": "Its own record lists a doubt.", "r²SCAN+rVV10": -0.47, "HSE06-D3(BJ)": -0.35, "rev-vdW-DF2": -0.29, "RPBE": 0.33}, {"member": "In₀.₅Ga₀.₅P", "note": "Its own record lists a doubt.", "r²SCAN+rVV10": -0.37, "HSE06-D3(BJ)": -0.28, "rev-vdW-DF2": -0.2, "RPBE": 0.41, "ωB97M-V": 0.32}], "agreement": {"margin": 0.03, "all methods but RPBE": {"on_each_member's_sign": {"agree": 1, "disagree": 2}, "on_each_pair's_order": {"agree": 2, "disagree": 0, "too_close_to_tell": 1}}, "all methods": {"on_each_member's_sign": {"agree": 0, "disagree": 3}, "on_each_pair's_order": {"agree": 2, "disagree": 0, "too_close_to_tell": 1}}, "HSE06-D3(BJ) against r²SCAN+rVV10": {"on_each_member's_sign": {"agree": 3, "disagree": 0}, "on_each_pair's_order": {"agree": 2, "disagree": 0, "too_close_to_tell": 1}, "mean_difference": 0.0967, "mean_absolute_difference_as_percent_of_the_mean_size": 24.2, "mean_absolute_difference_in_changes_between_members_as_percent_of_their_mean_size": 36.4}, "rev-vdW-DF2 against r²SCAN+rVV10": {"on_each_member's_sign": {"agree": 3, "disagree": 0}, "on_each_pair's_order": {"agree": 2, "disagree": 0, "too_close_to_tell": 1}, "mean_difference": 0.17, "mean_absolute_difference_as_percent_of_the_mean_size": 42.5, "mean_absolute_difference_in_changes_between_members_as_percent_of_their_mean_size": 18.2}, "ωB97M-V against r²SCAN+rVV10": {"on_each_member's_sign": {"agree": 0, "disagree": 2}, "on_each_pair's_order": {"agree": 0, "disagree": 0, "too_close_to_tell": 1}, "mean_difference": 0.69, "mean_absolute_difference_as_percent_of_the_mean_size": 189.0, "mean_absolute_difference_in_changes_between_members_as_percent_of_their_mean_size": null}, "RPBE against r²SCAN+rVV10": {"on_each_member's_sign": {"agree": 0, "disagree": 3}, "on_each_pair's_order": {"agree": 2, "disagree": 0, "too_close_to_tell": 1}, "mean_difference": 0.77, "mean_absolute_difference_as_percent_of_the_mean_size": 192.5, "mean_absolute_difference_in_changes_between_members_as_percent_of_their_mean_size": 63.6}}}, {"quantity": "the reaction energy, in eV", "methods_and_checks": ["Plane-wave PAW DFT on slabs in the DFT code, with no zero-point terms. A learned potential proposed the structures, r²SCAN+rVV10 converged them, and any other method is a single point on those. This sort of step hasn't been checked against measurements. Where 17 of our saddles' energies from the gas were set against experiments, mostly for small molecules on silicon and metals, r²SCAN+rVV10 was off by 0.38 eV on average (70% of their mean size), and too low in 16. On the same structures the error was 0.30 eV (55%) in rev-vdW-DF2, 0.28 eV (51%) in RPBE. RPBE has no dispersion term, so can put a state that dispersion binds, as it does a large adsorbed molecule, far too high. The methods' agreement is therefore also counted without it."], "members": [{"member": "GaP", "note": "Its own record lists a doubt.", "r²SCAN+rVV10": -1.81, "HSE06-D3(BJ)": -1.8, "rev-vdW-DF2": -1.44, "RPBE": -0.88, "ωB97M-V": -1.48}, {"member": "InP", "note": "Its own record lists a doubt.", "r²SCAN+rVV10": -1.77, "HSE06-D3(BJ)": -1.74, "rev-vdW-DF2": -1.41, "RPBE": -0.87}, {"member": "In₀.₅Ga₀.₅P", "note": "Its own record lists a doubt.", "r²SCAN+rVV10": -1.93, "HSE06-D3(BJ)": -1.92, "rev-vdW-DF2": -1.52, "RPBE": -1.07, "ωB97M-V": -1.62}], "agreement": {"margin": 0.03, "all methods but RPBE": {"on_each_member's_sign": {"agree": 3, "disagree": 0}, "on_each_pair's_order": {"agree": 2, "disagree": 0, "too_close_to_tell": 1}}, "all methods": {"on_each_member's_sign": {"agree": 3, "disagree": 0}, "on_each_pair's_order": {"agree": 2, "disagree": 0, "too_close_to_tell": 1}}, "HSE06-D3(BJ) against r²SCAN+rVV10": {"on_each_member's_sign": {"agree": 3, "disagree": 0}, "on_each_pair's_order": {"agree": 3, "disagree": 0}, "mean_difference": 0.0167, "mean_absolute_difference_as_percent_of_the_mean_size": 0.9, "mean_absolute_difference_in_changes_between_members_as_percent_of_their_mean_size": 12.5}, "rev-vdW-DF2 against r²SCAN+rVV10": {"on_each_member's_sign": {"agree": 3, "disagree": 0}, "on_each_pair's_order": {"agree": 2, "disagree": 0, "too_close_to_tell": 1}, "mean_difference": 0.38, "mean_absolute_difference_as_percent_of_the_mean_size": 20.7, "mean_absolute_difference_in_changes_between_members_as_percent_of_their_mean_size": 31.2}, "ωB97M-V against r²SCAN+rVV10": {"on_each_member's_sign": {"agree": 2, "disagree": 0}, "on_each_pair's_order": {"agree": 1, "disagree": 0}, "mean_difference": 0.32, "mean_absolute_difference_as_percent_of_the_mean_size": 17.1, "mean_absolute_difference_in_changes_between_members_as_percent_of_their_mean_size": 16.7}, "RPBE against r²SCAN+rVV10": {"on_each_member's_sign": {"agree": 3, "disagree": 0}, "on_each_pair's_order": {"agree": 2, "disagree": 0, "too_close_to_tell": 1}, "mean_difference": 0.897, "mean_absolute_difference_as_percent_of_the_mean_size": 48.8, "mean_absolute_difference_in_changes_between_members_as_percent_of_their_mean_size": 43.8}}}]}